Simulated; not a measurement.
{"formula": "Bi4Po2O9Br2", "space_group": "P4mm", "property": "orbital make-up of the electronic states", "method": {"name": "r²SCAN+rVV10, with Löwdin's projections of the states", "program": "our DFT code", "known_error": "In our tests on 61 crystals, our DFT code and VASP agreed within 0.05 eV on a centre and 1 point on a share nine times in ten, but another choice of orbitals often changes a share by 10 to 60% of itself, and typically moves a centre by 0.1 eV, or by 0.3 for an early metal's d and 0.7 for a metal's p."}, "notes": ["Our DFT code projects the states on free atoms' orbitals, made orthogonal by Löwdin's method, and our own script averages over energy, so counts and shares are approximate.", "A shell's centre is the mean energy of the middle 80% of its filled states, over all its element's atoms, and its marks are the means around their 10% and 90% points. Its count includes its share of the bonds, so a formally empty shell has one too.", "What a shell has below the lowest energy that is counted, as in the 2s bands of N, O and F, is left out, so its count can be short.", "Energies are from the valence-band top, and states are counted down to −12 eV, or −17 for Bi 6s. A shell may have gaps between its marks, so its centre is a mean and needn't be a level. Weight in a distant band can pull a mark far out, and the centre too.", "The shares of the highest filled and the lowest empty state are means over any states that are degenerate with them. Those within 0.3 eV can differ, since a flatter band nearby can outweigh that state.", "The rest of the states lies in shells that aren't named, such as most elements' outer s, or in no orbital, as between the atoms.", "These states are calculated without spin–orbit coupling, which would split Bi 6p, Br 4p and Po 6p.", "The remaining notes are on the crystal's structure and ground state.", "Nearly all the compounds of Po from which the hull is built are copies of like elements' compounds, so a missing competing phase is likelier than usual.", "Without spin–orbit coupling, the gap in r²SCAN+rVV10 of a compound of Pb, Bi or Po can be far wider than the real one, as it is in PbTe and Bi₂Te₃.", "With spin–orbit coupling a gap in r²SCAN+rVV10 is usually too narrow, so it needn't be nearer the real one than the gap without."], "structure": {"cell": {"a": 5.612, "c": 9.194}, "sites": [["Bi", "1a", 0, 0, 0], ["Bi", "1b", 0.5, 0.5, 0.0264], ["Bi", "2c", 0.5, 0, 0.7521], ["Po", "1a", 0, 0, 0.5045], ["Po", "1b", 0.5, 0.5, 0.4507], ["O", "1a", 0, 0, 0.7211], ["O", "4d", 0.261, 0.261, 0.9014], ["O", "4d", 0.2689, 0.2689, 0.5618], ["Br", "2c", 0.5, 0, 0.236]], "relaxed_in": "r²SCAN+rVV10", "starting_structure": "a guess, made by putting other elements into another crystal's structure, with its cell estimated from like compounds, by learned potentials and a fit to DFT's volumes"}, "values": {"filled_shells": {"Bi 6s": {"electrons_per_atom": 1.8, "centre_eV": -8.02, "lower_mark_eV": -9.9, "upper_mark_eV": -0.6}, "Bi 6p": {"electrons_per_atom": 1.3, "centre_eV": -3.4, "lower_mark_eV": -4.8, "upper_mark_eV": -1.3}, "Po 6p": {"electrons_per_atom": 1.8, "centre_eV": -4.23, "lower_mark_eV": -6.0, "upper_mark_eV": -1.6}, "O 2p": {"electrons_per_atom": 5.0, "centre_eV": -2.33, "lower_mark_eV": -5.5, "upper_mark_eV": -0.5}, "Br 4p": {"electrons_per_atom": 5.6, "centre_eV": -1.39, "lower_mark_eV": -3.1, "upper_mark_eV": -0.6}}, "shares_within_0.3_eV_of_the_valence_band_top_percent": {"O 2p": 71, "Bi 6s": 12, "Br 4p": 9, "Bi 6p": 3, "Po 6p": 1, "the rest": 3}, "shares_within_0.3_eV_of_the_conduction_band_bottom_percent": {"Bi 6p": 44, "Po 6p": 26, "O 2p": 7, "Bi 6s": 2, "Br 4p": 2, "the rest": 19}, "shares_of_the_highest_filled_state_percent": {"O 2p": 68, "Br 4p": 14, "Bi 6s": 12, "Bi 6p": 3, "Po 6p": 1, "the rest": 3}, "shares_of_the_lowest_empty_state_percent": {"Bi 6p": 46, "Po 6p": 26, "O 2p": 4, "Bi 6s": 2, "the rest": 20}}, "ground_state": {"method": "r²SCAN+rVV10", "program": "our DFT code", "energy_above_hull_meV_per_atom": 27, "magnetic_order": "none"}, "run_times": {"this_property": ["Our DFT code, r²SCAN+rVV10 single point with density of states (17 atoms, 75 k-points, 600-point k-mesh for the density of states): 65 s on 16 vCPUs (Intel Xeon)."]}}